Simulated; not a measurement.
{"property": "adsorption energy beyond DFT", "adsorbate": "HF", "adsorbate_name": "hydrogen fluoride", "adsorbate_formula": "HF", "surface": "bare Cu(111)", "series": ["Adsorption of the hydrides of C, N, O and F on bare Cu(111), changing the element", "Adsorption of the hydrogen halides on bare Cu(111), changing the halogen", "Adsorption of fluorinating gases on bare Cu(111), changing the gas", "Adsorption of HF on the close-packed faces of bare metals, changing the metal", "Adsorption of HF on bare Cu, changing the face", "Adsorption of HF on the metals, nitrides and oxides that meet in selective deposition, changing the surface"], "definition": "The energy of the slab with one adsorbate, less those of the relaxed clean slab and the free adsorbate, so that a negative one means binding. It has no zero-point, thermal or spin–orbit term.", "slab": "The slab was cut from the bulk crystal, with 4 atomic layers. The lowest 2 are held at the bulk's places. Its cell has 64 Cu, and one adsorbate on one side, which is 1.14 per nm².", "structures": "A value beyond DFT is from single points on r²SCAN+rVV10's lattice and structures, and not at its own minimum. The structure with the adsorbate is the lowest found in which it stays whole, from poses that learned potentials proposed. No atom of it is within bonding distance of the surface, and it has no ordinary hydrogen bond.", "methods": {"RPA": "Exact exchange and the RPA's correlation on PBEsol's orbitals, with PAW, cutoffs of 570 eV for the orbitals and 200 eV for the response, and the DFT code's own corrections for that cutoff and for the mesh. It takes the whole slab, without spin, in a cell 22 Å high, with a shifted 2×2 mesh, and the free adsorbate in a box. The slab has Fermi–Dirac smearing of 0.1 eV.", "the functionals": "Plane-wave PAW DFT, with a dipole correction and Gaussian smearing of 0.2 eV, extrapolated to none. r²SCAN+rVV10 relaxed the slabs at a cutoff of 570 eV with a shifted 2×2 mesh, and their energies are single points with a shifted 4×4 mesh. rev-vdW-DF2 and vdW-DF2 each relaxed the lowest structure and its references again, with no search of its own (so a looser form may be lower in it) and with the slab scaled to its own lattice, at 510 eV (570 for vdW-DF2). The free adsorbate is in a box, at Γ with 0.01 eV of smearing. The DFT code's cutoffs are the middle of a smooth edge, and its single points have its search for lower electronic states. The slab's runs have no spin."}, "known_errors": {"beyond DFT": "This sort of face and adsorbate is unchecked against measurements. Against 16 measured energies of NH₃ and small organic molecules on Cu, Ag, Au and Pt, RPA erred by 0.12 eV (18%) on average, and missed our marks for changes between like cases; r²SCAN+rVV10 erred by 0.22 eV (31%) in the same cases. In tests of convergence alone, a finer mesh or a higher response cutoff moved the RPA by 0.01 eV (1%) on average.", "the functionals": "Against 16 measured energies of NH₃ and small organic molecules on Cu, Ag, Au and Pt, r²SCAN+rVV10 failed our check. It missed them by 0.22 eV on average (31% of their mean), always binding too strongly, and changes between like cases by 0.22 eV (42%). The other methods' errors in the energies were 11% in rev-vdW-DF2, 34% in vdW-DF2 and 55% in RPBE (4 cases). None of those adsorbates had F. Against the RPA on its own structures, on Cu, Ru, Mo and TiN, r²SCAN+rVV10 bound molecules more strongly by 0.42 eV on average (44%, in 38 cases), and atoms and radicals by 0.45 eV (12%, in 17). rev-vdW-DF2 did so by 21% and 13%. In 70 random cases, two searches that were at least as thorough as this one differed by over 0.05 eV in five (by up to 1.2 eV, or about 50%), and in a sixth only one of them found a minimum with the molecule whole. So a lower structure is missed in a few per cent or more. In 25 cases, 1.3 to 2 times the area moved the energy by 0.02 eV on average (1%), and 0.19 at most. On ten metallic faces two more held layers moved CO's and O's energies by 0.06 eV on average (2%), and by 0.13 at most."}, "adsorption_energy_eV": {"RPA": -0.01, "r²SCAN+rVV10": -0.21, "rev-vdW-DF2": -0.15, "vdW-DF2": -0.14}, "agreement": "All the methods agree on the sign.", "structure": {"about": "In Å, from the slab's nearest atom, with z along the outward normal.", "cell_ang": [[10.07, 0.0, 0.0], [-5.035, 8.721, 0.0], [0.0, 0.0, 23.0]], "adsorbate": ["F -0.33 -0.19 2.59", "H -1.08 -0.63 2.25"], "nearest_atoms_of_the_slab": ["Cu 0.00 0.00 0.00", "Cu -1.27 -2.19 -0.04", "Cu -2.53 -0.01 -0.03", "Cu 1.26 -2.19 -0.03", "Cu -1.27 2.18 -0.03", "Cu -3.78 -2.18 -0.02", "Cu 2.52 0.00 -0.03", "Cu 1.26 2.18 -0.03", "Cu 0.00 -4.36 -0.02", "Cu -1.25 0.72 -2.05"]}, "run_times": ["the RPA on PBEsol's orbitals, in the DFT code, 2 runs (64 to 66 atoms): 107 to 123 s each on one H200.", "the RPA on PBEsol's orbitals, in the DFT code (2 atoms): 12 s on one H100."]}